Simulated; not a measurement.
{"formula": "Li6UTi2N6", "space_group": "P-31m", "property": "altermagnetism and spin splitting", "method": {"name": "r²SCAN", "program": "dft", "known_error": "Its classing of a given order agreed with a second analysis for all 137 antiferromagnets in our tests, so it is as sure as the calculated order and structure."}, "notes": ["In the calculated order, spins are opposed in all of the U–U pairs at 5.40 Å and in none at 5.57 Å. The real crystal's pattern can be another.", "The values leave out spin–orbit coupling.", "The remaining notes are on the crystal's structure and ground state.", "A partly filled 5f shell has several states in r²SCAN, and a calculation can end in one that is up to 0.1 eV per atom above the lowest, with another gap and another ranking of the magnetic orders. In our tests, r²SCAN's volumes for metals with moments on uranium ran from 4% too small to 7% too large. In our tests against measurement, r²SCAN bound U₂N₃ too strongly, by 0.12 to 0.15 eV per atom, though it had UN's formation energy right.", "The moments on uranium are the spins alone, without the orbital moment, which opposes the spin and is usually as large or larger. The real moments on uranium, and their order, may be quite different, and in many such metals they vanish.", "DFT can miss strong correlation in the 5f bands of uranium, so the real states at the Fermi level may be quite different.", "r²SCAN can give a metal moments that are too large, or that the real one lacks, and can choose the wrong order."], "caution": "The crystal's structure or ground state is in some doubt; see the notes after the results.", "structure": {"cell": {"a": 5.572, "c": 5.399}, "sites": [["Li", "6k", 0.3397, 0, 0.3788], ["U", "1a", 0, 0, 0], ["Ti", "2c", "1/3", "2/3", 0], ["N", "6k", 0.3393, 0, 0.7816]], "relaxed_in": "r²SCAN", "starting_structure": "a calculated one, made by putting other elements into a structure from the Materials Project or the Crystallography Open Database and relaxing it with the learned potential PET-OMat"}, "values": {"is_altermagnet": false, "largest_spin_moment_within_a_sphere_μB": 0.86}, "ground_state": {"method": "r²SCAN", "program": "dft", "energy_above_hull_meV_per_atom": 67, "magnetic_order": "antiferromagnetic"}, "notes_on_the_results": {"notes": ["It isn't an altermagnet, since a translation takes one spin's atoms to the other's, which makes the two spins' bands the same at every k-point. None of the orders that were searched is one.", "The remaining notes are on the crystal's structure and ground state.", "The Ti ions lie on a symmetry axis and, by a rough count from the net moment, may have their d level partly filled, and no run started from a Jahn–Teller distortion that alternates from ion to ion. So r²SCAN could have missed a gap that needs such a distortion, or an order of the orbitals or charges.", "The ground state's bands, in r²SCAN, touch or overlap only slightly, and that functional can close a real gap.", "Spin–orbit coupling takes the ground state's density of states at the Fermi level from 0.15 to 0.20 per eV per atom."]}}